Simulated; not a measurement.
{"formula": "C11H12CuMoN2O9P2", "space_group": "P-1", "property": "effective masses", "method": {"name": "r²SCAN+rVV10 without spin–orbit coupling or phonons, as the bare bands' conductivity masses, averaged over each edge's carriers at 300 K", "program": "The DFT code and BoltzTraP2 26.3.1"}, "notes": ["A carrier's mass is the harmonic mean over directions.", "The distance to the next band is the least at one k-point, among the states within 0.1 eV of the edge.", "A density-of-states mass is that of one band with both spins which would hold as many carriers.", "The moments are held in their order, which a real crystal may have lost at 300 K. Another order, even of nearly the same energy, can halve or double a heavy mass.", "Values are capped at 50 mₑ. A heavier mass is only rough, and the interpolation's noise can make it far too light.", "Coordinates of k are in the reciprocal axes of the conventional cell.", "The remaining notes are on the crystal's structure and ground state.", "r²SCAN binds monovalent Cu in oxides too weakly against divalent Cu and the metal, by about 0.1 eV for each Cu atom in our test against measurement. So it makes Cu₂O unstable against CuO and Cu, though the real one is stable.", "Without a U, the gap in r²SCAN+rVV10 of a compound with moments on an open d shell can be several times too narrow.", "r²SCAN+rVV10 can choose the wrong magnetic order, or give one to a crystal that really has none."], "caution": "Some of these results are doubtful; see the notes after them.", "structure": {"cell": {"a": 8, "b": 8.622, "c": 11.779, "alpha": 82.06, "beta": 76.99, "gamma": 75.06}, "sites": [["N", "2i", 0.1912, 0.3511, 0.4697], ["N", "2i", 0.3039, 0.5926, 0.3505], ["H", "2i", 0.0423, 0.3693, 0.0047], ["H", "2i", 0.0661, 0.0767, 0.6809], ["H", "2i", 0.116, 0.1444, 0.4612], ["H", "2i", 0.1194, 0.2639, 0.803], ["H", "2i", 0.1426, 0.887, 0.0798], ["H", "2i", 0.1753, 0.6941, 0.0869], ["H", "2i", 0.2152, 0.1988, 0.9683], ["H", "2i", 0.2157, 0.5113, 0.7088], ["H", "2i", 0.2978, 0.7128, 0.6115], ["H", "2i", 0.3808, 0.7028, 0.1875], ["H", "2i", 0.4077, 0.932, 0.482], ["H", "2i", 0.4495, 0.9292, 0.2643], ["Cu", "2i", 0.2382, 0.4095, 0.2996], ["Mo", "2i", 0.3281, 0.7715, 0.8629], ["C", "2i", 0.1116, 0.1831, 0.6407], ["C", "2i", 0.1378, 0.2192, 0.5206], ["C", "2i", 0.1395, 0.2895, 0.7091], ["C", "2i", 0.1581, 0.2884, 0.0321], ["C", "2i", 0.1938, 0.4273, 0.6564], ["C", "2i", 0.2203, 0.4544, 0.5351], ["C", "2i", 0.2817, 0.5922, 0.4677], ["C", "2i", 0.3172, 0.7138, 0.5176], ["C", "2i", 0.3635, 0.7102, 0.2805], ["C", "2i", 0.3787, 0.8365, 0.4444], ["C", "2i", 0.4025, 0.8356, 0.3243], ["P", "2i", 0.085, 0.1824, 0.1716], ["P", "2i", 0.3132, 0.405, 0.0321], ["O", "2i", 0.1231, 0.7589, 0.804], ["O", "2i", 0.1416, 0.0044, 0.1636], ["O", "2i", 0.1458, 0.2369, 0.2698], ["O", "2i", 0.148, 0.7928, 0.0349], ["O", "2i", 0.2496, 0.503, 0.1397], ["O", "2i", 0.2925, 0.9745, 0.8582], ["O", "2i", 0.3241, 0.5176, 0.921], ["O", "2i", 0.4796, 0.7218, 0.7363], ["O", "2i", 0.4893, 0.2794, 0.0373]], "relaxed_in": "r²SCAN+rVV10", "starting_structure": "a measured one from the Crystallography Open Database"}, "values": {"electron_mass_mₑ": "over 50", "electron_masses_by_direction_mₑ": {"at 4° from [101]": "over 50", "at 13° from [11−1]": "over 50", "at 17° from [1−10]": "over 50"}, "electron_density_of_states_mass_mₑ": 14, "effective_density_of_conduction_states_at_300_K_per_cm3": 1.3e+21, "conduction_bottom_at": "zone-boundary point k = (0.5, 0.5, 0.5)", "distance_to_the_next_conduction_band_of_its_spin_eV": 0.0, "distance_to_the_conduction_bottom_of_the_other_spin_eV": 0.42, "hole_mass_mₑ": "over 50", "hole_masses_by_direction_mₑ": {"at 14° from [01−1]": "over 50", "at 18° from [111]": "over 50", "at 16° from [1−10]": "over 50"}, "hole_density_of_states_mass_mₑ": 11, "effective_density_of_valence_states_at_300_K_per_cm3": 9.5e+20, "valence_top_at": "zone-boundary point k = (0, 0, 0.5)", "distance_to_the_next_valence_band_of_its_spin_eV": 0.0, "distance_to_the_valence_top_of_the_other_spin_eV": 0.31}, "ground_state": {"method": "r²SCAN+rVV10", "program": "dft", "energy_above_hull_meV_per_atom": 182, "magnetic_order": "ferromagnetic", "kind_of_order_is_decided_in_this_method": false}, "notes_on_the_results": {"notes": ["Electrons, whose edge lies at the zone-boundary point k = (0.5, 0.5, 0.5): 99 mₑ at 4° from [101], 210 at 13° from [11−1] and 370 at 17° from [1−10], with a harmonic mean of 170. Their density-of-states mass, that of one band with both spins which would hold as many carriers as all their valleys do, is 13.8 mₑ. At the edge's own wavevector, the next band of its spin lies 0.03 eV higher. Among the states within 0.1 eV of the edge, that vertical distance falls to zero. The other spin's edge lies about 0.42 eV higher.", "Holes, whose edge lies at the zone-boundary point k = (0, 0, 0.5): 66 mₑ at 14° from [01−1], 110 at 18° from [111] and 270 at 16° from [1−10], with a harmonic mean of 110. Their density-of-states mass, that of one band with both spins which would hold as many carriers as all their valleys do, is 11.3 mₑ. At the edge's own wavevector, the next band of its spin lies 0.03 eV lower. Among the states within 0.1 eV of the edge, that vertical distance falls to zero. The other spin's edge lies about 0.31 eV lower.", "HSE06 puts the conduction bottom at zone-boundary point k = (0, 0, 0.5), so the electrons' masses may differ from these.", "HSE06 puts the valence top at zone-boundary point k = (0, 0.5, 0), so the holes' masses may differ from these.", "The gap of these bands, 1.94 eV, is well under HSE06's, 3.69, but HSE06 can overstate the gaps of such compounds, so either may be the nearer.", "The interpolation failed our checks on a uniform k-mesh of 72 points, so these masses are from one of 196, with any finer points near the band edges.", "The remaining notes are on the crystal's structure and ground state.", "The magnetic order is undecided, since the lowest states are too close to rank with confidence."], "on_the_method": {"known_error": "We have no test on magnets or on bands as narrow as its electrons' and holes', whose masses depend strongly on the functional, and whose real carriers often hop as small polarons."}}, "run_times": {"this_property": ["r²SCAN+rVV10 single point with band energies, 8 runs (76 atoms, 60 k-points, spin-polarised): from 86 s (bands at 38 k-points) to 8.3 min (bands at 320 k-points) on 16 vCPUs, summing to 26 min.", "BoltzTraP2, band interpolation and Boltzmann transport, 2 runs (76 atoms, 8 bands): 2 s (38 irreducible k-points) and 2 s (113 irreducible k-points) on 4 vCPUs (AMD EPYC).", "Together these used 6.9 vCPU-hours."]}}